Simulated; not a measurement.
{"material": "amorphous Mg₂Y₂O₅ on InGaAs₂", "family": "amorphous insulators on silicon, germanium and other cubic channels", "design": {"channel": "InGaAs2", "host": "Y", "guest": "Mg", "share": 0.5, "nitrogen": 0}, "what": "one cell of amorphous Mg₂Y₂O₅", "formula": "Mg24Y24O60", "method": "Quenched from the melt with the learned potential PET-MAD, which also gave the vibrations, and relaxed with its cell in r²SCAN (our DFT code). The gap with vibrations is from one snapshot, so its difference from the gap at rest is noisy. A gap is at Γ. It passes over one filled level for every 20 anions, and up to as many empty ones that are spread over fewer than ten atoms. The optical permittivity is from r²SCAN in VASP.", "check_against_measurements": {"summary": "This method failed its check, against internal photoemission from one group on 12 channels and photoemission from seven groups on silicon. Between channels, a change in the insulator's conduction edge over the channel's valence edge was 0.68 eV off (root mean square), where 0.5 was allowed and predicting no change gives 0.70. A change of insulator was 0.69 eV off for electrons, against 0.64, and 0.87 for holes, against 0.92. Without silica, both were about twice as far off as predicting no change. Against internal photoemission, the conduction edges of insulators other than silica lay 0.5 eV too low on silicon, on average, and 0.5 eV too high on germanium. Barriers for holes were 0.7 eV too high on average, and Al₂O₃'s and HfO₂'s on silicon 0.9 to 2.3 eV too high. Nine of the alloy channels weren't compared, SiGe among them. The channel's gap, which the barrier for electrons subtracts, is unchecked, as are the density, the permittivity and the bonds.", "properties": {}}, "caveats": ["By our own rule, a cell is partly crystallised if its cations' strongest Bragg peak is over half a perfect crystal's. Glassy ones have 0.15 to 0.4 of it, and some lie between.", "The hybrid's gaps of these glasses can miss those of real films by about 2 eV either way. Silica's is 9.9 eV against a measured 8.9 (Afanas'ev and Stesmans, 2000)."], "quench_ps": 13.8, "partly_crystallised": false, "density_g_cm3": 4.229, "optical_permittivity_zz": 3.458, "gap_ev": {"r2scan": 3.824, "hse06": 4.777, "dielectric_dependent_pbe0": 5.862, "dielectric_dependent_pbe0_with_vibrations": 5.763}, "cations": {"Mg": {"anions_around": 4.542, "median_bond_angstrom": 2.012}, "Y": {"anions_around": 6.333, "median_bond_angstrom": 2.283}}, "largest_force_left_ev_angstrom": 0.023, "structure_from_learned_potential": {"lattice_angstrom": [[11.311, 0.0, 0.0], [0.0, 11.311, 0.0], [0.0, 0.0, 11.311]], "sites_fractional": [["O", 0.8601, 0.959, 0.9153], ["O", 0.9174, 0.4809, 0.7418], ["O", 0.4751, 0.7402, 0.6127], ["Y", 0.948, 0.0144, 0.0781], ["O", 0.9163, 0.434, 0.0827], ["O", 0.5161, 0.3509, 0.6599], ["Y", 0.0192, 0.3141, 0.7691], ["Y", 0.7268, 0.8162, 0.9953], ["Mg", 0.2783, 0.7095, 0.361], ["O", 0.3218, 0.4054, 0.0733], ["Mg", 0.0726, 0.5481, 0.334], ["O", 0.6767, 0.5047, 0.7949], ["O", 0.0016, 0.1218, 0.7224], ["Y", 0.2395, 0.8002, 0.002], ["Y", 0.1806, 0.0599, 0.7125], ["O", 0.4073, 0.2058, 0.1685], ["Mg", 0.0131, 0.3018, 0.1563], ["Y", 0.5867, 0.3441, 0.4734], ["O", 0.9731, 0.7652, 0.6469], ["O", 0.6664, 0.378, 0.0478], ["Mg", 0.0765, 0.8284, 0.5174], ["Mg", 0.8158, 0.3052, 0.0133], ["Mg", 0.5617, 0.6743, 0.1924], ["Y", 0.7326, 0.4881, 0.1992], ["O", 0.7281, 0.6817, 0.6079], ["O", 0.2136, 0.9258, 0.5659], ["Mg", 0.8269, 0.8163, 0.5598], ["O", 0.5712, 0.5367, 0.4878], ["O", 0.6354, 0.097, 0.2174], ["O", 0.2366, 0.8226, 0.232], ["Mg", 0.4437, 0.5332, 0.3593], ["O", 0.1769, 0.9005, 0.8222], ["O", 0.3104, 0.1068, 0.8453], ["O", 0.9875, 0.6639, 0.2249], ["Y", 0.0444, 0.5774, 0.6263], ["O", 0.322, 0.534, 0.6752], ["Mg", 0.4954, 0.352, 0.0897], ["O", 0.5261, 0.4928, 0.2105], ["O", 0.45, 0.9869, 0.6766], ["Mg", 0.6257, 0.5179, 0.9525], ["O", 0.768, 0.376, 0.5541], ["O", 0.5643, 0.9692, 0.8922], ["O", 0.4615, 0.5414, 0.8932], ["Y", 0.2423, 0.0417, 0.222], ["Mg", 0.4887, 0.137, 0.3016], ["Mg", 0.9239, 0.992, 0.3439], ["Mg", 0.6651, 0.9319, 0.2691], ["O", 0.1522, 0.1994, 0.1223], ["O", 0.6766, 0.8892, 0.4417], ["O", 0.3475, 0.9678, 0.0541], ["Y", 0.2865, 0.2343, 0.9847], ["O", 0.0897, 0.3712, 0.5874], ["Mg", 0.3843, 0.9539, 0.8597], ["Y", 0.5209, 0.5573, 0.6875], ["O", 0.8505, 0.1327, 0.4087], ["O", 0.0488, 0.8336, 0.036], ["Y", 0.2694, 0.5191, 0.8702], ["Y", 0.292, 0.3628, 0.5825], ["O", 0.0658, 0.3704, 0.3049], ["O", 0.3704, 0.7822, 0.8489], ["Y", 0.3682, 0.0375, 0.4991], ["Y", 0.7338, 0.3414, 0.7352], ["Mg", 0.8319, 0.0782, 0.7828], ["Mg", 0.5832, 0.7241, 0.463], ["O", 0.4154, 0.9811, 0.3131], ["O", 0.9383, 0.5339, 0.455], ["O", 0.5443, 0.1503, 0.464], ["O", 0.1717, 0.685, 0.4978], ["O", 0.1429, 0.6535, 0.7852], ["Y", 0.2847, 0.7554, 0.675], ["O", 0.7488, 0.348, 0.3276], ["Mg", 0.7598, 0.5547, 0.4868], ["Y", 0.5246, 0.0625, 0.0543], ["O", 0.8802, 0.1898, 0.1296], ["O", 0.5843, 0.8573, 0.1379], ["Y", 0.9325, 0.3374, 0.4511], ["O", 0.314, 0.1816, 0.6241], ["O", 0.8769, 0.698, 0.9064], ["O", 0.3923, 0.3752, 0.417], ["Y", 0.9962, 0.8295, 0.8273], ["Y", 0.5962, 0.8628, 0.7168], ["O", 0.6798, 0.156, 0.7023], ["O", 0.6332, 0.7328, 0.8509], ["Mg", 0.4867, 0.7051, 0.9407], ["O", 0.454, 0.712, 0.3367], ["Y", 0.7086, 0.0653, 0.5292], ["O", 0.7169, 0.6463, 0.3284], ["O", 0.2655, 0.1598, 0.3715], ["O", 0.8534, 0.249, 0.8594], ["O", 0.7751, 0.9432, 0.6676], ["O", 0.9376, 0.8428, 0.4206], ["Mg", 0.0689, 0.8175, 0.2128], ["Mg", 0.852, 0.7473, 0.301], ["Y", 0.2646, 0.3278, 0.2699], ["Mg", 0.7684, 0.1925, 0.2609], ["O", 0.4062, 0.706, 0.0912], ["Mg", 0.3158, 0.5656, 0.1338], ["O", 0.1906, 0.3435, 0.8471], ["Y", 0.9905, 0.6084, 0.0364], ["O", 0.831, 0.9037, 0.1997], ["O", 0.4881, 0.2274, 0.9455], ["O", 0.2563, 0.5449, 0.2969], ["Y", 0.4821, 0.1721, 0.7516], ["Mg", 0.7939, 0.6245, 0.7675], ["O", 0.0563, 0.9898, 0.2399], ["Mg", 0.4141, 0.8439, 0.2056], ["O", 0.6842, 0.6364, 0.0702], ["O", 0.182, 0.6098, 0.0265]]}, "structure_after_r2scan": {"lattice_angstrom": [[11.065, -0.129, 0.058], [-0.129, 11.48, -0.005], [0.058, -0.005, 11.367]], "sites_fractional": [["O", 0.8692, 0.9615, 0.9132], ["O", 0.9316, 0.4866, 0.7418], ["O", 0.4854, 0.7434, 0.6191], ["Y", 0.9689, 0.0309, 0.068], ["O", 0.9195, 0.4288, 0.0844], ["O", 0.5163, 0.3495, 0.6672], ["Y", 0.0177, 0.3205, 0.767], ["Y", 0.7515, 0.8111, 0.0102], ["Mg", 0.2754, 0.7082, 0.3596], ["O", 0.313, 0.3984, 0.0895], ["Mg", 0.0652, 0.5377, 0.3184], ["O", 0.6846, 0.5117, 0.7946], ["O", 0.9955, 0.1339, 0.7125], ["Y", 0.2408, 0.7928, 0.0117], ["Y", 0.1737, 0.0649, 0.707], ["O", 0.4029, 0.1999, 0.1696], ["Mg", 0.013, 0.296, 0.1503], ["Y", 0.5873, 0.3405, 0.4782], ["O", 0.9701, 0.7571, 0.647], ["O", 0.6648, 0.3838, 0.0469], ["Mg", 0.0753, 0.8256, 0.5173], ["Mg", 0.8118, 0.3041, 0.0138], ["Mg", 0.5638, 0.6699, 0.1973], ["Y", 0.7328, 0.4844, 0.2033], ["O", 0.7305, 0.6746, 0.6042], ["O", 0.2003, 0.9363, 0.5623], ["Mg", 0.825, 0.8144, 0.5608], ["O", 0.5702, 0.5312, 0.4929], ["O", 0.6372, 0.0927, 0.2119], ["O", 0.2312, 0.8184, 0.2306], ["Mg", 0.4424, 0.533, 0.3671], ["O", 0.182, 0.9084, 0.8195], ["O", 0.2981, 0.1142, 0.846], ["O", 0.9799, 0.6588, 0.2215], ["Y", 0.0639, 0.5775, 0.6222], ["O", 0.3239, 0.5389, 0.675], ["Mg", 0.492, 0.3547, 0.0897], ["O", 0.522, 0.4901, 0.2156], ["O", 0.4241, 0.9737, 0.6737], ["Mg", 0.6342, 0.5255, 0.9533], ["O", 0.7717, 0.3736, 0.5607], ["O", 0.5424, 0.0033, 0.8749], ["O", 0.466, 0.5507, 0.8991], ["Y", 0.2438, 0.0392, 0.2163], ["Mg", 0.4926, 0.1317, 0.2986], ["Mg", 0.9206, 0.9857, 0.3393], ["Mg", 0.6665, 0.9307, 0.2619], ["O", 0.1292, 0.1742, 0.0913], ["O", 0.683, 0.8877, 0.4334], ["O", 0.3467, 0.9639, 0.0536], ["Y", 0.2784, 0.2432, 0.9787], ["O", 0.0956, 0.372, 0.5865], ["Mg", 0.3603, 0.9584, 0.8647], ["Y", 0.5288, 0.5653, 0.6874], ["O", 0.8526, 0.1285, 0.4045], ["O", 0.0476, 0.8288, 0.0339], ["Y", 0.2724, 0.5333, 0.8646], ["Y", 0.2999, 0.3633, 0.5986], ["O", 0.0652, 0.3598, 0.2996], ["O", 0.374, 0.7858, 0.8569], ["Y", 0.3597, 0.0406, 0.4945], ["Y", 0.7217, 0.3401, 0.7395], ["Mg", 0.831, 0.0789, 0.781], ["Mg", 0.5886, 0.7234, 0.4657], ["O", 0.4137, 0.9784, 0.3118], ["O", 0.9466, 0.5268, 0.4532], ["O", 0.5447, 0.1483, 0.4607], ["O", 0.1867, 0.6976, 0.5089], ["O", 0.1475, 0.6669, 0.7857], ["Y", 0.2942, 0.7773, 0.6748], ["O", 0.7439, 0.3436, 0.331], ["Mg", 0.7647, 0.5503, 0.4876], ["Y", 0.5205, 0.0701, 0.0487], ["O", 0.8741, 0.188, 0.1255], ["O", 0.5867, 0.8521, 0.1328], ["Y", 0.9384, 0.3326, 0.4558], ["O", 0.315, 0.1804, 0.6227], ["O", 0.8808, 0.6927, 0.9035], ["O", 0.3896, 0.3745, 0.4257], ["Y", 0.0038, 0.8239, 0.8263], ["Y", 0.5893, 0.8738, 0.732], ["O", 0.6773, 0.1531, 0.6965], ["O", 0.6383, 0.756, 0.8665], ["Mg", 0.492, 0.7139, 0.9512], ["O", 0.4558, 0.7105, 0.3411], ["Y", 0.7092, 0.061, 0.5259], ["O", 0.7147, 0.6384, 0.3325], ["O", 0.2585, 0.1554, 0.3667], ["O", 0.8475, 0.2524, 0.8586], ["O", 0.7715, 0.9418, 0.6651], ["O", 0.9393, 0.8386, 0.4174], ["Mg", 0.0569, 0.8184, 0.2099], ["Mg", 0.8462, 0.7447, 0.3026], ["Y", 0.2689, 0.3265, 0.2807], ["Mg", 0.7693, 0.191, 0.2625], ["O", 0.4051, 0.701, 0.0992], ["Mg", 0.3137, 0.5592, 0.1382], ["O", 0.1956, 0.3557, 0.8397], ["Y", 0.987, 0.6032, 0.0341], ["O", 0.8344, 0.894, 0.1972], ["O", 0.483, 0.2355, 0.9455], ["O", 0.2512, 0.5441, 0.3022], ["Y", 0.4774, 0.1623, 0.7559], ["Mg", 0.8135, 0.6218, 0.756], ["O", 0.0551, 0.9891, 0.2348], ["Mg", 0.4165, 0.8407, 0.2084], ["O", 0.6966, 0.6334, 0.0783], ["O", 0.1815, 0.6041, 0.0278]]}, "run_times": ["r²SCAN and HSE06 on the channel's crystal in our DFT code (8 atoms): 279 s on 16 vCPUs (AMD EPYC).", "melt, quench and vibrations of the glass with PET-MAD, 6 runs (108 atoms): 1,428 to 1,977 s each on 4 vCPUs (AMD EPYC).", "r²SCAN relaxation of the glass in our DFT code, 6 runs (108 atoms): 84 to 479 s each on 16 vCPUs (AMD EPYC, Intel Xeon).", "levels of the glass in our DFT code, once with HSE06 and twice with dielectric-dependent PBE0, 6 runs (108 atoms): 195 to 563 s each on 16 vCPUs (AMD EPYC, Intel Xeon).", "melt and quench of the insulator on the channel with PET-MAD, 10 runs (253 atoms): 1,013 to 1,316 s each on 16 vCPUs (AMD EPYC).", "r²SCAN relaxation of the stack in our DFT code, 10 runs (253 atoms): 282 to 669 s each on 16 vCPUs (AMD EPYC, Intel Xeon)."]}